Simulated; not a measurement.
{"formula": "CuInW2O8", "space_group": "C2/c", "property": "point defect", "of": {"defect": "Nb on W's site"}, "method": {"name": "HSE06 supercell at one k-point, with the atoms held where r²SCAN left them after a search in PBEsol, and corrected for its size", "program": "VASP 6.6.1, with our DFT code for the band gap and the permittivities, and pydefect 0.10.1 for the correction"}, "notes": ["Charges from +1 to −1 were calculated, in a supercell of 96 atoms whose images lie 9.9 Å apart. There, at one mean-value k-point, away from Γ, VASP relaxed eight defect structures with PBEsol, and then, with r²SCAN, the best at each charge that the defect held. A relaxation stops, often at its first step in the second functional, once it is predicted to gain under 4 meV more in the first or 8 meV in the second, and that gain is counted. One that runs out of steps may have up to 50 meV left. The size correction (after Kumagai and Oba) uses a static permittivity of 14 to 22 by axis.", "The remaining notes are on the crystal's structure and ground state.", "r²SCAN puts Cu's and Ag's filled d levels too high, so such a compound's gap is typically 0.8 to 1.5 eV too narrow, and can close."], "caution": "Some of these results are doubtful; see the notes after them.", "structure": {"cell": {"a": 9.583, "b": 11.667, "c": 4.97, "beta": 91.46}, "sites": [["Cu", "4e", 0, 0.1554, 0.25], ["In", "4e", 0, 0.6619, 0.25], ["W", "8f", 0.2412, 0.0883, 0.7474], ["O", "8f", 0.1187, 0.1877, 0.5963], ["O", "8f", 0.1292, 0.3178, 0.1024], ["O", "8f", 0.1454, 0.4474, 0.5618], ["O", "8f", 0.1419, 0.0502, 0.0563]], "relaxed_in": "r²SCAN", "starting_structure": "a measured one from the Crystallography Open Database"}, "values": {"stable_charges": null, "transition_levels": null}, "ground_state": {"method": "r²SCAN", "program": "our DFT code", "energy_above_hull_meV_per_atom": 0, "magnetic_order": "none"}, "notes_on_the_results": {"notes": ["VASP then ran HSE06 on two of the defect's structures and on the perfect cell, with the atoms held. Those are the states that were stable in r²SCAN or might become so, with any other spin that lay lowest in PBEsol but that neither of the two could hold, and the hybrid hasn't tested any other charge. The valence-band top is the perfect cell's highest level, moved by r²SCAN's step from its k-point to the true top, and the gap of 1.7 eV is HSE06's by our DFT code. These values leave out spin–orbit coupling, which hardly changes the ground state's gap.", "Its levels in HSE06 aren't settled, since not every run finished soundly.", "Counting from the valence-band top, the study from r²SCAN's energies, in the same gap, has (0/−1) shallow, about 0.09 eV from the valence-band top by a hydrogen-like model.", "These further numbers aren't settled. HSE06 has only a state at a charge of −1, and so no level."], "on_the_method": {"known_error": "Only two deep acceptors' levels were checked, which were 0.06 and 0.13 eV deeper than measured."}}, "run_times": {"this_property": ["Our DFT code, r²SCAN single point (24 atoms, 36 k-points): 14 s on 4 vCPUs (AMD EPYC).", "Our DFT code, HSE06 single point with band energies (24 atoms, 54 k-points, bands at 4 k-points): 4.3 min on 16 vCPUs (AMD EPYC).", "Our DFT code, r²SCAN single point with band energies (24 atoms, 90 k-points, bands at 4 k-points): 10 s on 16 vCPUs (AMD EPYC).", "Our DFT code, r²SCAN DFPT Γ-point phonons, permittivity and Born charges with their ground state (24 atoms, 80 k-points, further k-points of its own for the field's response): 4.9 min on 16 vCPUs (AMD EPYC).", "pydefect, finite-size charge corrections, 8 runs: 2 to 3 s each on 4 vCPUs, summing to 17 s.", "Its runs, timed or not, include those on the perfect crystal, and the semilocal search for the defect's structures."]}}